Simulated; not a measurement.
{"formula": "LiBa4Ta3O12", "space_group": "P6_3mc", "property": "relaxed structure and ground state", "method": {"name": "BLYP", "program": "dft", "in_general": "The crystal is relaxed with density functional theory in a plane-wave PAW code, using BLYP, a GGA functional, with spin. DFT starts from a learned potential's guess (PET-MAD or PET-OMat) where that lies near the starting structure, and from the starting structure too where the guess goes far. A few collinear magnetic orders are tried wherever a moment survives, and the relaxation keeps the starting symmetry unless such an order lowers it. All this is at 0 K, for perfectly ordered crystals, without zero-point energy, spin–orbit coupling, a Hubbard U or long-range dispersion forces."}, "structure": {"cell": {"a": 5.907, "c": 19.535}, "sites": [["Li", "2a", 0, 0, 0.0269], ["Ba", "2a", 0, 0, 0.1873], ["Ba", "2b", "1/3", "2/3", 0.0426], ["Ba", "2b", "1/3", "2/3", 0.4407], ["Ba", "2b", "1/3", "2/3", 0.82], ["Ta", "2a", 0, 0, 0.3798], ["Ta", "2b", "1/3", "2/3", 0.25], ["Ta", "2b", "1/3", "2/3", 0.6239], ["O", "6c", 0.1698, 0.8302, 0.3107], ["O", "6c", 0.1742, 0.8258, 0.5725], ["O", "6c", 0.1583, 0.8417, 0.9312], ["O", "6c", 0.4984, 0.5016, 0.1934]], "relaxed_in": "BLYP", "starting_structure": "a measured one from the Crystallography Open Database", "before_relaxation": {"space_group": "P6_3mc", "cell": {"a": 5.802, "c": 19.085}, "sites": [["Li", "2a", 0, 0, 0], ["Ba", "2a", 0, 0, 0.1875], ["Ba", "2b", "1/3", "2/3", 0.0625], ["Ba", "2b", "1/3", "2/3", 0.4375], ["Ba", "2b", "1/3", "2/3", 0.8125], ["Ta", "2a", 0, 0, 0.375], ["Ta", "2b", "1/3", "2/3", 0.25], ["Ta", "2b", "1/3", "2/3", 0.625], ["O", "6c", 0.1667, 0.8333, 0.3125], ["O", "6c", 0.1667, 0.8333, 0.5625], ["O", "6c", 0.1667, 0.8333, 0.9375], ["O", "6c", 0.5, 0.5, 0.1875]]}}, "values": {"volume_Å3_per_atom": 14.76, "density_g_per_cm3": 7.26, "formation_energy_eV_per_atom": -3.099, "band_gap_eV": 3.21, "least_direct_gap_eV": 3.21, "magnetic_order": "none"}, "measured": ["The calculation began from the structure of COD 1528754 (Negas et al., Journal of Solid State Chemistry, 1973)."], "notes_on_the_results": {"notes": ["Relaxed LiBa₄Ta₃O₁₂: space group P6_3mc, 40 atoms in the primitive cell, 14.76 Å³ per atom, 7.26 g/cm³", "Neighbours: Li has 6 O (3 at 1.99 and 3 at 2.47 Å) [LiO₆ octahedron, uneven bonds, angles 69 to 102°]. Ba1 and Ba4 have 12 O at 2.82 to 3.01 Å [BaO₁₂ cuboctahedron]. Ba2 has 12 O (3 at 2.82, 6 at 3.01 and 3 at 3.40 Å) [BaO₁₂ cuboctahedron]. Ba3 has 12 O (6 at 2.96, 3 at 3.04 and 3 at 3.05 Å) [BaO₁₂ anticuboctahedron]. Ta1 and Ta3 have 6 O (3 at 1.90 to 1.91 and 3 at 2.19 to 2.20 Å) [TaO₆ octahedron, uneven bonds, angles 86 to 95°]. Ta2 has 6 O (3 at 2.02 and 3 at 2.05 Å) [TaO₆ octahedron]. O1 has 2 Ta at 2.05 and 2.20 Å (177° apart) and 4 Ba (2 at 2.96, 1 at 2.97 and 1 at 3.04 Å). O2 has 1 Ta at 1.91 Å, 1 Li at 1.99 Å and 4 Ba (1 at 2.86, 2 at 3.01 and 1 at 3.05 Å). O3 has 1 Ta at 1.90 Å, 1 Li at 2.47 Å and 4 Ba (2 at 2.82 and 2 at 2.96 Å). O4 has 2 Ta at 2.02 and 2.19 Å (175° apart) and 4 Ba (2 at 2.96, 1 at 3.01 and 1 at 3.40 Å). The shortest Li–Ta distance is 2.87 Å, Li–Ba 3.13 Å, Ba–Ta 3.58 Å and Ba–Ba 3.95 Å.", "DFT ends in this structure both from the starting structure and from a learned potential's guess.", "Formation energy: −3.099 eV per atom, from bcc Li (space group Im-3m), bcc Ba (space group Im-3m), bcc Ta (space group Im-3m) and O₂ molecules.", "Magnetism: no moments survive from a start with parallel spins.", "Band gap (BLYP): 3.21 eV, direct, at Γ."]}, "run_times": {"this_calculation": ["The learned potential PET-MAD, first guess at the structure, which DFT may not use (40 atoms): 11 s on 4 vCPUs (Intel Xeon).", "BLYP single point, 3 runs (40 atoms): from 34 s (32 k-points, spin-polarised) to 2.3 min (98 k-points) on 4 vCPUs (AMD EPYC), summing to 3.4 min.", "BLYP relaxation (40 atoms, 32 k-points, 9 steps): 50 s on 16 vCPUs (AMD EPYC).", "BLYP relaxation (40 atoms, 16 k-points, 9 steps): 26 s on 4 vCPUs (AMD EPYC).", "BLYP single point with band energies (40 atoms, 32 k-points, bands at 40 k-points): 39 s on 16 vCPUs (AMD EPYC).", "BLYP single point with band energies (40 atoms, 32 k-points, bands at 3 k-points): 55 s on 4 vCPUs (AMD EPYC).", "Together these used 44 vCPU-minutes."]}}